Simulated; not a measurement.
{"film": "amorphous Ga–Zn oxide (Ga:Zn = 1:5)", "defect": "one added H", "method": "Plane-wave PAW DFT in VASP 6.6.1, with the potentials In_d, Ga_d_GW, Zn, O and H, at 450 eV, in a periodic amorphous cell of about 72 metal atoms, made self-consistent at the one k-point (¼, ¼, ¼). Each run begins with a rough one in PBEsol, which in a charged cell gives a BRMIX warning, as it starts from neutral atoms. Every run is a single point at a structure that r²SCAN relaxed in our DFT code, in a cell that a learned potential had quenched. A defect's structure is a minimum from a search about one site. It needn't be the lowest there, nor its charge the stable one. The cell has one defect for about 100 O, and a uniform background cancels any charge. Its O are matched to the perfect film's by the least movement, which also names any vacant site, and a distance from the defect is from the nearest of that site and its H. r²SCAN and LAK are meta-GGAs, and HSE06 is a screened hybrid. A shift is a core electron's binding energy, as XPS sees it, less its element's mean in the perfect cell. An initial-state shift has no hole, and is that of the depth of r²SCAN's 1s level, for the metals too. A shift with the hole comes from the cost in total energy of taking an electron from one atom's O 1s, In 3d, Ga 2p or Zn 2p shell and out of the cell, while the valence electrons relax, without spin, and the atoms and the other core electrons are held. That cost less the 1s level's depth is set against its mean over eight O, or two atoms of that metal, drawn at random from the perfect cell, and the difference is added to the initial-state shift. A defect's cell is aligned with the perfect one on the levels of the half of the atoms that lie furthest from the defect. The atoms described are any hydroxyl's O, the nearest metal to any H on metal and, where electrons are trapped, the nearby metal or pair of metals whose spheres gain most s electrons in r²SCAN. Beside an H, those must also match the metals that hold the electrons in our DFT code. If that leaves no O or no metal, the most changed one is added, which is that within 4 Å whose 1s level the defect moves most, up or down. In, Ga and Zn count as bonded to O within 2.65, 2.35 and 2.5 Å, and to H within 2.45, 2.2 and 2.25, and H to O within 1.3.", "film's_making": "The film is modelled by 7 cubic, periodic and stoichiometric cells of 150 atoms, with no surface and no hydrogen of their own. A learned potential cooled each from a melt, at 30 K/ps from 1,900 to 700 K, at no pressure. Most compositions were cooled more slowly, but those like this one then tend to crystallise. 1 more of this film's cells was dropped for beginning to crystallise. r²SCAN relaxed the cells to zero pressure, though a cube keeps a shear stress of about 1 GPa, and aged them: it put a vacancy (neutral, and +2) or a proton at each O, or a hydride beside each metal atom, relaxed, undid that and relaxed again, and kept any form that was over 0.04 eV lower with no O–O or metal–metal bond. A wider search can still find lower ones. A sputtered or ALD film isn't made so, and its structure may differ.", "known_errors": "An initial-state shift can have the wrong sign beside a defect: in our first 450 or so defects, r²SCAN's hole added 0.4 to 1.0 eV at a hydroxyl, and took 0.3 to 1.0 eV from a metal with trapped electrons, 0.2 ± 0.1 from a hydride's metal and 0.1 ± 0.2 from an O beside a vacancy. Beside a charged defect that was alone, with no free carriers, the shifts would be roughly 0.2 eV higher for each positive charge and lower for each negative one, which can be 100% of them, and that isn't added. The few drawn atoms leave the zero of the shifts with a hole unsure by about 0.04 eV, or 8% of a shift of 0.5 eV. In five defects' cells, a cutoff of 600 eV or four k-points moved r²SCAN's shifts by at most 0.01 eV, or 2% of their mean size. Between gases, such shifts were within about 5% of those of PySCF with all electrons, though each metal had only two or three gases. No larger cell was tried, and no second code has repeated a film.", "lab_check": "Against hydroxyls' measured O 1s shifts in eight crystalline hydroxides and oxyhydroxides, r²SCAN's were 14% (0.16 eV) off on average, mostly too small, which passes our bar of 25%. LAK's and HSE06's were 12% off. In amorphous InGaZnO₄, ZnGa₂O₄ and ZnAl₂O₄, seven separations of O 1s from a metal's line, less the same in that metal's own oxide, were 92% (0.23 eV) off in r²SCAN, which misses that bar, though the sources themselves scatter by 0.1 to 0.3 eV. The shifts of metal–metal bonds in GaSe and InSe had the right sign and were 33% too small, but are too few for a test. No shift at a vacancy or a hydride was checked.", "series": "XPS shifts: added H atoms in amorphous Ga–Zn oxide (Ga:Zn = 1:5)", "cell": {"name": "cell 5, site 116", "atoms_with_no_defect": "Ga12 Zn60 O78", "side_Å": 12.34, "film's_density_g/cm³": 5.27}, "charge": "−1", "hydrogen_is": "a hydroxyl", "atoms_within_4_Å_of_the_defect_or_described_below,_by_their_numbers_in_this_cell,_xyz_in_Å": "H 150: 0.00 0.00 0.00; O 142: -0.60 -0.32 0.75; O 96: 0.34 0.69 -1.34; Ga 1: -2.00 0.86 0.49; Ga 8: 1.10 -0.76 -2.15; Zn 49: 0.51 2.49 -0.63; Zn 18: 0.04 -0.77 2.51; Zn 60: -1.35 0.57 -2.50; O 116: -1.34 2.56 0.28; O 114: 1.86 2.07 0.86; O 80: 1.88 -2.02 -1.12; O 123: -2.81 0.30 -1.12; Zn 17: 0.99 -2.88 0.38; O 138: -0.51 -1.14 -2.95; O 93: 1.87 -0.24 2.89; O 87: 0.03 -2.70 2.24; Ga 7: 1.72 1.63 2.68; O 78: -3.22 0.37 1.77; O 137: 0.04 2.25 3.05; Zn 62: 3.30 -1.00 1.73; Zn 64: 3.54 1.69 -0.23; Zn 24: -0.35 3.34 -2.89", "about_this_form": ["A wider search in r²SCAN has since found a lower form at this site and charge.", "In r²SCAN this form's highest filled level lies over the conduction edge or within 0.3 eV of it, so in a larger cell the band may take its electrons.", "Its H is bonded as at charge +1, and metals nearby trap the two further electrons. Except in Ga-rich films with no In, such forms nearly always lie over their site's form at +1 in HSE06, even with the Fermi level at the conduction edge."], "atoms": [{"line": "O 1s of atom 142", "is": "a hydroxyl's O", "neighbours_(and_how_many_O_each_metal_has)": "Ga at 1.85 Å (4 O), Zn at 1.93 Å (4 O); H at 1.012 Å", "from_the_defect_Å": 1.01, "in_the_perfect_film": "Ga at 1.83 Å (4 O), Zn at 1.92 Å (4 O), Zn at 2.01 Å (4 O)", "moved_from_there_Å": 0.32, "initial-state_shift_in_r²SCAN_eV": 0.45, "of_which_the_change_from_the_perfect_film_eV": 0.77, "shift_with_the_hole_eV": {"r²SCAN": 1.11, "LAK": 1.24, "HSE06": 1.13}}, {"line": "Zn 2p of atom 49", "is": "a metal with a share of the trapped electrons", "neighbours": "O at 1.94, 2.05 and 2.06 Å; nearest metal Zn at 2.52 Å", "from_the_defect_Å": 2.62, "in_the_perfect_film": "O at 1.90, 1.93, 2.01 and 2.03 Å; nearest metal Ga at 2.63 Å", "moved_from_there_Å": 1.06, "s_electrons_gained_in_r²SCAN": 0.08, "initial-state_shift_in_r²SCAN_eV": 0.67, "of_which_the_change_from_the_perfect_film_eV": 0.65, "shift_with_the_hole_eV": {"r²SCAN": -0.14, "LAK": -0.18, "HSE06": -0.22}}, {"line": "Zn 2p of atom 24", "is": "a metal with a share of the trapped electrons", "neighbours": "O at 1.92, 1.94 and 2.01 Å; nearest metal Zn at 2.47 Å", "from_the_defect_Å": 4.43, "in_the_perfect_film": "O at 1.88, 1.97, 1.99 and 2.10 Å; nearest metal Zn at 2.76 Å", "moved_from_there_Å": 0.39, "s_electrons_gained_in_r²SCAN": 0.06, "initial-state_shift_in_r²SCAN_eV": 0.43, "of_which_the_change_from_the_perfect_film_eV": 0.4, "shift_with_the_hole_eV": {"r²SCAN": -0.2, "LAK": -0.27, "HSE06": -0.27}}], "other_atoms_within_4_Å": {"columns": "the atom (and its neighbours), its distance from the defect in Å, its initial-state shift in r²SCAN, and the change in that from the perfect film, in eV", "rows": ["O 96 (GaZn2, was GaZn3) 1.54 -0.43 -0.62", "Ga 1 (4 O) 2.23 0.29 0.25", "Ga 8 (4 O) 2.53 -0.22 -0.37", "Zn 18 (4 O) 2.63 -0.27 0.26", "Zn 60 (4 O) 2.89 0.19 -0.08", "O 116 (GaZn3) 2.91 0.25 0.19", "O 114 (GaZn3) 2.91 0.31 -0.30", "O 80 (GaZn2) 2.98 -0.17 -0.04", "O 123 (GaZn3) 3.04 0.61 -0.03", "Zn 17 (4 O) 3.07 0.35 0.08", "O 138 (GaZn2) 3.21 -0.45 -0.20", "O 93 (GaZn3) 3.45 0.48 0.13", "O 87 (Zn4) 3.51 -0.28 0.02", "Ga 7 (4 O) 3.58 -0.02 0.00", "O 78 (GaZn3) 3.69 0.42 0.08", "O 137 (GaZn2) 3.79 -0.24 0.06", "Zn 62 (4 O) 3.86 0.31 0.09", "Zn 64 (4 O) 3.92 0.01 -0.01"]}, "initial-state_shifts_in_r²SCAN_of_the_cell's_77_O_other_than_a_hydroxyl's": {"mean_change_from_the_perfect_film_of_the_10_within_4_Å_eV": -0.07, "greatest_eV": {"here": 0.84, "at_the_same_sites_in_the_perfect_film": 0.86}, "number_over_+0.8_eV": {"here": 1, "at_the_same_sites_in_the_perfect_film": 2}}, "rough_addition_to_the_shifts_beside_the_defect_if_it_were_alone,_with_no_background_or_free_carriers,_as_a_point_charge_in_the_film's_calculated_static_permittivity_eV": -0.25, "mean_seconds_for_one_hole_on_16_vCPUs,_with_the_last_two_starting_from_r²SCAN's_orbitals": {"the start in PBEsol": 161, "r²SCAN": 178, "LAK": 229, "HSE06": 1835}, "run_times": ["r²SCAN ground state, with core levels and field gradients, in VASP, 2 runs (150 to 151 atoms): 395 to 417 s each on 16 vCPUs (AMD EPYC).", "single points with a core hole in r²SCAN, then LAK, then HSE06, in VASP, 3 runs (151 atoms): 1,930 to 2,988 s each on 16 vCPUs (AMD EPYC, Intel Xeon).", "LAK ground state, with core levels and field gradients, in VASP (151 atoms): 535 s on 16 vCPUs (AMD EPYC).", "HSE06 ground state, with core levels and field gradients, in VASP (151 atoms): 3,247 s on 16 vCPUs (AMD EPYC)."]}